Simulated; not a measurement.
{"formula": "Mn5Si0.75Ge2.25", "space_group": "P6_3/mcm", "property": "random alloy", "of": {"alloy": "Mn5(Si1-xGex)3", "x": 0.75}, "method": {"name": "r²SCAN on a special quasirandom cell of 64 atoms, at 0 K and without the entropy of mixing", "program": "The DFT code, and icet 4.0 for the arrangement", "known_error": "We have no test on such alloys, and in our tests on eight alloys of two metals, the mixing energy missed the measured or fitted one by 17 meV per atom on average, and by 48 in Cu–Au."}, "notes": ["In our tests on metals, r²SCAN made strong magnets' moments 14% too large on average, and gave moments to many that have no magnetic order, which can also shift a mixing energy.", "The distances are means over each shared site's 11 nearest atoms."], "structure": {"cell": {"a": 7.126, "c": 4.957}, "sites": [["Mn", "4d", "1/3", "2/3", 0], ["Mn", "6g", 0.2422, 0, 0.25], [{"Si": 0.25, "Ge": 0.75}, "6g", 0.6039, 0, 0.25]], "relaxed_in": "r²SCAN", "starting_structure": "one between the relaxed Mn5Si3 and Mn5Ge3, both begun in the structure of Mn5Si3, which is a measured one from the Crystallography Open Database"}, "values": {"mixing_energy_meV_per_atom": 4.6, "interaction_parameter_eV_per_shared_site": 0.065, "formation_energy_eV_per_atom": -0.235, "net_spin_moment_μB_per_atom": 1.86, "mean_sizes_of_spin_moments_in_atomic_spheres_μB": {"Mn": 3.08, "Ge": 0.17, "Si": 0.19}, "density_g_per_cm3": 7.0, "volume_Å3_per_atom": 13.62, "volume_above_vegards_law_percent": -0.2, "mean_nearest_neighbour_distances_Å": {"Mn–Si": 2.52, "Mn–Ge": 2.57, "Si–Si": 2.81, "Si–Ge": 2.88, "Ge–Ge": 2.9}}, "ground_state": {"method": "r²SCAN", "program": "dft", "energy_above_hull_meV_per_atom": 5}, "notes_on_the_results": {"notes": ["The mixing energy takes the end members on the cell's own k-points, and would be 4.7 meV per atom with them on their usual meshes. In our tests on small cells of metals, the k-points left errors of up to 4 meV per atom in the mixing energy.", "The cell's spins were started in the ferromagnetic order that was found for Mn5Ge3, but any on Si as they lie in Mn5Si3. No other start was tried, so a lower state may exist, and a real alloy's spins may be disordered. The mixing energy is taken from each end member's own lowest state, which for Mn5Si3 is ferromagnetic.", "The structure is the supercell's average, in Mn5Si3's symmetry, and the atoms lie up to 0.10 Å from its sites. A learned potential took the relaxation's first steps, and DFT finished it.", "The formation energy is relative to antiferromagnetic δ-Mn (lower in r²SCAN than its usual form), diamond Ge and diamond Si."]}, "run_times": {"this_property": ["r²SCAN single point, 3 runs (16 atoms, spin-polarised): from 8 s (80 k-points) to 36 s (288 k-points, light settings) on 4 vCPUs, summing to 55 s.", "r²SCAN single point, 14 runs (spin-polarised): from 6 s (16 atoms, 288 k-points, light settings) to 46 s (32 atoms, 245 k-points) on 16 vCPUs (AMD EPYC), summing to 3.3 min.", "r²SCAN relaxation, 3 runs (spin-polarised): from 11 s (16 atoms, 288 k-points, 6 steps) to 48 s (32 atoms, 96 k-points, 7 steps) on 16 vCPUs (AMD EPYC), summing to 74 s.", "r²SCAN single point, 2 runs (16 atoms, 288 k-points, spin-polarised, light settings): 46 s to 2.4 min each on 16 vCPUs (AMD EPYC).", "r²SCAN single point with band energies (16 atoms, 490 k-points, bands at 120 k-points, spin-polarised): 14 s on 16 vCPUs (AMD EPYC).", "The learned potential PET-OMat, first guess at the structure, which DFT may not use (16 atoms): 10 s on 4 vCPUs (AMD EPYC).", "r²SCAN single point (16 atoms, 80 k-points, spin-polarised): 23 s on 4 vCPUs (Intel Xeon).", "r²SCAN single point, 16 runs (spin-polarised): from 8 s (16 atoms, 288 k-points, light settings) to 5.4 min (64 atoms, 120 k-points) on 16 vCPUs, summing to 16 min.", "r²SCAN relaxation, 5 runs (spin-polarised): from 29 s (16 atoms, 216 k-points, 6 steps) to 14 min (64 atoms, 54 k-points, 5 steps) on 16 vCPUs (Intel Xeon), summing to 18 min.", "r²SCAN single point with band energies (16 atoms, 480 k-points, bands at 104 k-points, spin-polarised): 25 s on 16 vCPUs (AMD EPYC).", "The learned potential PET-OMat, relaxations of the shaken end members, with the choice of their supercell (64 atoms): 36 s on 4 vCPUs (AMD EPYC).", "icet and the learned potential PET-OMat, search for a special quasirandom structure, and its relaxation to start DFT from (64 atoms): 42 s on 4 vCPUs (AMD EPYC).", "Together these used 12 vCPU-hours.", "Its runs, timed or not, include those on its pure end members."]}}